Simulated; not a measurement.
{"formula": "CaZnSi2O6", "space_group": "C2/c", "property": "band gap under pressure", "method": {"name": "r²SCAN, from cells of slightly less and more volume with the shape and atoms relaxed, at 0 K", "program": "dft", "known_error": "In our tests of r²SCAN on nine mostly stiff crystals without moments, the gap's dE/d ln V was on average 1.0 eV from the measured one and its dE/dP 7 meV per GPa, though a soft crystal's error per GPa can be many times that."}, "notes": ["The remaining notes are on the crystal's structure and ground state.", "A crystal with this formula and space group has been made, but this one began from another, predicted structure, and needn't have the same arrangement of atoms.", "The gap in r²SCAN is typically 20 to 30% too narrow, by our tests."], "values": {"gap_slope_with_pressure_meV_per_GPa": 30.1, "gap_slope_with_log_volume_eV": -2.46, "least_direct_gap_slope_with_log_volume_eV": -4.91, "hydrostatic_bulk_modulus_GPa": 81.5}, "measured": ["Measured: bulk modulus 109.6 GPa (single crystal, high-pressure single-crystal X-ray diffraction)."], "structure": {"cell": {"a": 9.942, "b": 9.827, "c": 5.454, "beta": 110.84}, "sites": [["Ca", "4e", 0, 0.1089, 0.25], ["Zn", "4e", 0, 0.7638, 0.25], ["Si", "8f", 0.1952, 0.42, 0.1963], ["O", "8f", 0.1131, 0.2773, 0.1032], ["O", "8f", 0.1299, 0.0896, 0.6872], ["O", "8f", 0.1497, 0.4797, 0.4382]], "relaxed_in": "r²SCAN", "starting_structure": "a calculated one from the Alexandria database"}, "ground_state": {"method": "r²SCAN", "program": "dft", "energy_above_hull_meV_per_atom": 33, "band_gap_eV": 4.8, "magnetic_order": "none"}, "notes_on_the_results": {"notes": ["With 2% less and more volume (steps of 0.02 in ln V), and the shape and atoms relaxed, the pressure changes by +1.71 and −1.55 GPa, which is a bulk modulus of 81.5 GPa. Each 1% of volume changes a by 0.60%, b by 0.25% and c by 0.33%, and the angles too.", "The r²SCAN gap changes by +49 meV when squeezed and by −49 meV when stretched, so dE/d ln V is −2.46 eV and dE/dP is 30.1 meV per GPa.", "The least direct gap changes by +97 meV when squeezed and by −99 meV when stretched, so its dE/d ln V is −4.91 eV and its dE/dP is 60.3 meV per GPa.", "The remaining notes are on the crystal's structure and ground state.", "Another structure of this formula, a measured one (COD 2014614) in space group C2/c too but with its atoms arranged differently, lies 24 meV per atom below the crystal."]}, "run_times": {"this_property": ["r²SCAN relaxation in a fixed cell, 9 runs (20 atoms, 168 k-points): from 10 s (4 steps) to 24 s (5 steps) on 16 vCPUs, summing to 2.5 min.", "r²SCAN single point with band energies, 3 runs (20 atoms, 40 k-points, bands at 60 k-points): 8 to 11 s each on 16 vCPUs (Intel Xeon), summing to 29 s.", "Together these used 47 vCPU-minutes."]}}